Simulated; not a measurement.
{"formula": "CsGdZnTe3", "space_group": "Cmcm", "property": "relaxed structure and ground state", "method": {"name": "LAK", "program": "VASP 6.6.1", "in_general": "The crystal is relaxed with density functional theory in VASP, a plane-wave PAW code, using LAK, a meta-GGA functional, with spin. DFT starts from a learned potential's guess (PET-MAD or PET-OMat) where that lies near the starting structure, and from the starting structure too where the guess goes far. A few collinear magnetic orders are tried wherever a moment survives, and the relaxation keeps the starting symmetry unless such an order lowers it. All this is at 0 K, for perfectly ordered crystals, without zero-point energy, spin–orbit coupling, a Hubbard U or long-range dispersion forces. VASP gives the energies, forces and stresses, and our own optimiser moves the atoms and the cell, with the stress corrected for the finite cutoff.", "caveats": ["Spin–orbit coupling, which is left out, may narrow this gap. In our tests on 257 tellurides, pooled over methods from PBE and r²SCAN to hybrids and G₀W₀, it took 0.2 eV off the gap in the median, and up to 0.6."]}, "structure": {"cell": {"a": 4.529, "b": 17.142, "c": 11.983}, "sites": [["Cs", "4c", 0, 0.256, 0.25], ["Gd", "4a", 0, 0, 0], ["Zn", "4c", 0, 0.5386, 0.25], ["Te", "4c", 0, 0.9418, 0.25], ["Te", "8f", 0, 0.3785, 0.5606]], "relaxed_in": "LAK", "starting_structure": "a measured one from the Crystallography Open Database", "before_relaxation": {"space_group": "Cmcm", "cell": {"a": 4.416, "b": 16.715, "c": 11.699}, "sites": [["Cs", "4c", 0, 0.2562, 0.25], ["Gd", "4a", 0, 0, 0], ["Zn", "4c", 0, 0.54, 0.25], ["Te", "4c", 0, 0.9411, 0.25], ["Te", "8f", 0, 0.3762, 0.5584]]}}, "values": {"volume_Å3_per_atom": 38.76, "density_g_per_cm3": 5.27, "formation_energy_eV_per_atom": -1.231, "band_gap_eV": 1.9, "least_direct_gap_eV": 1.9, "magnetic_order": "antiferromagnetic", "net_spin_moment_μB_per_formula_unit": 0.0, "largest_atomic_spin_moment_μB": 7.04}, "measured": ["Measured at 153 K: a = 4.416 Å, b = 16.715 Å and c = 11.699 Å (Yao et al., Inorganic Chemistry, 2004; COD 4312032). The relaxed volume is 7.7% larger. In the measured cell, the relaxed fractional coordinates put every atom within 0.05 Å of its measured place."], "notes_on_the_results": {"notes": ["Relaxed CsGdZnTe₃: space group Cmcm, 12 atoms in the primitive cell, 38.76 Å³ per atom, 5.27 g/cm³", "Neighbours: Cs has 8 Te (2 at 3.91, 4 at 3.95 and 2 at 4.27 Å). Gd has 6 Te at 3.16 Å [GdTe₆ octahedron]. Zn has 4 Te (2 at 2.68 and 2 at 2.81 Å) [ZnTe₄ tetrahedron, angles 108 to 116°]. Te1 has 2 Zn at 2.81 Å (108° apart), 2 Gd at 3.16 Å and 2 Cs at 3.91 Å. Te2 has 1 Zn at 2.68 Å, 2 Gd at 3.16 Å and 3 Cs (2 at 3.95 and 1 at 4.27 Å). The shortest Gd–Zn distance is 3.81 Å.", "Formation energy: −1.231 eV per atom, from bcc Cs (space group Im-3m), ferromagnetic hcp Gd (space group P6_3/mmc), hcp Zn (space group P6_3/mmc) and trigonal Te (space group P3_121).", "Magnetism: antiferromagnetic, with no net moment. Spins are parallel out to 4.53 Å, and opposed in all of the Gd–Gd pairs at 5.99 Å and in all at 7.51 Å. The spins form alternating (001) layers, 6.0 Å apart. The pairs that Te bridges at over 140° are Gd–Te–Gd at 5.99 Å (143°), all opposed. The moments within atomic spheres, whose radii are about 0.4 of each atom's shortest bond and so grow with it, are Gd ±7.04 μB.", "No state is clearly lower than this one, of those found from nine collinear starts. On the structure relaxed from parallel spins, rougher runs with fewer k-points give the states these energies in meV per Gd, by the share of Gd–Gd pairs that are opposed: all at 4.52 Å, all at 5.99 Å and half at 8.87 Å, −2.7; none at 4.52 Å, all at 5.99 Å and all at 8.87 Å, −2.1; this order (none at 4.52 Å, all at 5.99 Å and none at 8.87 Å), −1.8; all at 4.52 Å, half at 5.99 Å and half at 8.87 Å, −1.7; parallel, 0. With each relaxed and with the full k-points, this state lies 1.6 meV per Gd below parallel spins. The list leaves out further states, from −1.5 up.", "Band gap (LAK): 1.90 eV, direct, at Γ. Spin–orbit coupling, which is left out, may narrow this gap. In our tests on 257 tellurides, pooled over methods from PBE and r²SCAN to hybrids and G₀W₀, it took 0.2 eV off the gap in the median, and up to 0.6."]}, "run_times": {"this_calculation": ["VASP, LAK single point, 9 runs (spin-polarised, light settings): from 5.0 min (12 atoms, 12 k-points) to 19 min (24 atoms, 6 k-points) on 4 vCPUs (Intel Xeon), summing to 98 min.", "VASP, LAK single point, 4 runs (24 atoms, spin-polarised, light settings): from 11 min (6 k-points) to 21 min (12 k-points) on 16 vCPUs (AMD EPYC), summing to 56 min.", "The learned potential PET-OMat, finite-difference Hessian to precondition DFT's relaxation, 5 runs: from 10 s to 11 s (both of those: 12 atoms) on 4 vCPUs, summing to 51 s.", "VASP, LAK relaxation, 3 runs (12 atoms, spin-polarised): from 39 min (81 k-points, 6 steps) to 74 min (80 k-points, 6 steps) on 16 vCPUs, summing to 2.7 h.", "VASP, LAK relaxation, 2 runs (spin-polarised): 22 min (12 atoms, 80 k-points, 4 steps) and 2.1 h (24 atoms, 40 k-points, 8 steps) on 32 vCPUs.", "VASP, LAK single point with band energies (12 atoms, 80 k-points, bands at 69 k-points, spin-polarised): 26 min on 16 vCPUs (Intel Xeon).", "Together these used 151 vCPU-hours."]}}